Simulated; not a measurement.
{"formula": "Mg3CdSe4", "space_group": "P-43m", "property": "effective masses", "method": {"name": "r²SCAN+rVV10 without spin–orbit coupling or phonons, as the bare bands' conductivity masses, averaged over each edge's carriers at 300 K", "program": "The DFT code and BoltzTraP2 26.3.1", "known_error": "In our tests against HSE06 with spin–orbit coupling, r²SCAN's mean masses were 8% off for the electrons of 12 semiconductors and 13% off for the holes of nine, which were mostly too light."}, "notes": ["The distance to the next band is the least at one k-point, among the states within 0.1 eV of the edge.", "Spin–orbit coupling splits a degenerate valence top, and in our tests on nine cubic crystals made the holes' density-of-states mass 1.8 times lighter.", "The remaining notes are on the crystal's structure and ground state.", "The gap in r²SCAN+rVV10 is typically 20 to 30% too narrow, by our tests."], "structure": {"cell": {"a": 5.97}, "sites": [["Mg", "3c", 0, 0.5, 0.5], ["Cd", "1a", 0, 0, 0], ["Se", "4e", 0.2557, 0.2557, 0.2557]], "relaxed_in": "r²SCAN+rVV10", "starting_structure": "a calculated one, made by putting other elements into a structure from the Materials Project or the Crystallography Open Database and relaxing it with the learned potential PET-OMat"}, "values": {"electron_mass_mₑ": 0.2, "electron_density_of_states_mass_mₑ": 0.2, "effective_density_of_conduction_states_at_300_K_per_cm3": 2.2e+18, "conduction_bottom_at": "Γ", "distance_to_the_next_conduction_band_eV": 1.07, "hole_mass_mₑ": 1.2, "hole_density_of_states_mass_mₑ": 4.2, "effective_density_of_valence_states_at_300_K_per_cm3": 2.1e+20, "valence_top_at": "Γ", "distance_to_the_next_valence_band_eV": 0.0}, "ground_state": {"method": "r²SCAN+rVV10", "program": "dft", "energy_above_hull_meV_per_atom": 19, "magnetic_order": "none"}, "notes_on_the_results": {"notes": ["Three bands meet at the valence top."]}, "run_times": {"this_property": ["r²SCAN+rVV10 single point with band energies, 2 runs (8 atoms, 54 k-points): 6 s (bands at 1 k-point) and 8 s (bands at 19 k-points) on 4 vCPUs (AMD EPYC).", "r²SCAN+rVV10 single point with band energies, 5 runs (8 atoms, 54 k-points): from 7 s (bands at 93 k-points) to 32 s (bands at 244 k-points) on 16 vCPUs, summing to 94 s.", "BoltzTraP2, band interpolation and Boltzmann transport (8 atoms, 4 bands, 540 irreducible k-points): 11 s on 4 vCPUs (AMD EPYC).", "Together these used 27 vCPU-minutes."]}}